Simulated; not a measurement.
{"formula": "TlEuCl3", "space_group": "Cmcm", "property": "band gap", "method": {"name": "HSE06, without phonons or spin–orbit coupling", "program": "our DFT code", "known_error": "In our tests on three rock-salt chalcogenides of divalent europium, HSE06's gap was 1 to 1.5 eV narrower than the measured one, and we have no test on its other compounds."}, "notes": ["With divalent europium this gap depends on the code: VASP's is usually about 0.3 eV narrower than our DFT code's.", "Spin–orbit coupling, which is left out, may narrow this gap.", "In our tests on 202 insulators with thallium, it took 0.15 eV off the gap in the median, and up to 1.0.", "HSE06 with spin–orbit coupling isn't set up here for magnets.", "Coordinates of k are in the reciprocal axes of the conventional cell.", "The remaining notes are on the crystal's structure and ground state.", "r²SCAN can make the volume of a compound of divalent Eu 5% too small.", "r²SCAN puts europium's filled 4f states too high, so the real gap may be much wider than r²SCAN's.", "The ground state's two gaps alone don't show whether spin–orbit coupling has inverted the bands.", "r²SCAN+rVV10 can choose the wrong magnetic order, or give one to a crystal that really has none."], "caution": "The crystal's structure or ground state is in some doubt; see the notes after the results.", "structure": {"cell": {"a": 4.225, "b": 13.256, "c": 10.577}, "sites": [["Tl", "4c", 0, 0.2515, 0.25], ["Eu", "4a", 0, 0, 0], ["Cl", "4c", 0, 0.9262, 0.25], ["Cl", "8f", 0, 0.3608, 0.5516]], "relaxed_in": "r²SCAN+rVV10", "starting_structure": "a calculated one from the Open Quantum Materials Database"}, "values": {"band_gap_eV": 2.46, "gap_type": "direct", "valence_top_at": "zone-boundary point k = (0, 1, 0)", "conduction_bottom_at": "zone-boundary point k = (0, 1, 0)", "least_direct_gap_eV": 2.46, "band_gap_with_spin_orbit_eV": null}, "ground_state": {"method": "r²SCAN+rVV10", "program": "our DFT code", "energy_above_hull_meV_per_atom": 44, "band_gap_eV": 0.48, "band_gap_with_spin_orbit_eV": 0.09, "magnetic_order": "ferromagnetic", "kind_of_order_is_decided_in_this_method": false}, "notes_on_the_results": {"notes": ["Both edges belong to the majority spin.", "The valence bands are as high at Γ, to within 0.01 eV.", "The remaining notes are on the crystal's structure and ground state.", "The magnetic order is undecided, since the lowest states are too close to rank with confidence.", "The gap depends on the order: in r²SCAN+rVV10 and on the same k-points, another state, with opposed spins and no net moment, has a gap that is 0.09 eV wider."]}, "run_times": {"this_property": ["Our DFT code, HSE06 single point with band energies (10 atoms, 24 k-points, bands at 3 k-points, spin-polarised): 46 s on 16 vCPUs (Intel Xeon)."]}}